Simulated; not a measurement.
{"formula": "Co(O2)F2", "space_group": "P2/c", "property": "a calculation that gave no result", "of": {"calculation": "the phonons' Boltzmann equation", "settings": {"functional": "r2SCAN+U", "temperature": 300, "grain": 100}}, "method": {"name": "the phonons' Boltzmann equation, for the crystal as relaxed in r²SCAN+U+rVV10 (U = 2.3 eV on Co)", "program": "dft"}, "notes": ["The remaining notes are on the crystal's structure and ground state.", "A non-collinear magnetic order, of which none was calculated, may be lower.", "In our tests on oxides, the gap in r²SCAN with a U missed measured ones by 0.5 eV on average, and was about as often too wide as too narrow.", "r²SCAN+U+rVV10 can choose the wrong magnetic order, or give one to a crystal that really has none."], "caution": "The crystal's structure or ground state is in some doubt; see the notes after the results.", "structure": {"cell": {"a": 7.943, "b": 3.14, "c": 5.45, "beta": 90.67}, "sites": [["Co", "2e", 0, 0.2494, 0.25], ["O", "4g", 0.4241, 0.3078, 0.2481], ["F", "4g", 0.1192, 0.25, 0.9187]], "relaxed_in": "r²SCAN+U+rVV10 (U = 2.3 eV on Co)", "starting_structure": "a calculated one from the Alexandria database"}, "ground_state": {"method": "r²SCAN+U+rVV10", "program": "dft", "energy_above_hull_meV_per_atom": 8, "magnetic_order": "antiferromagnetic"}, "notes_on_the_results": {"notes": ["The conductivity isn't settled, since in 1 of the first 2 pairs of displaced supercells the electrons settled with other magnetic moments than the crystal's at rest.", "The remaining notes are on the crystal's structure and ground state.", "The crystal's relaxation began in space group P-1 with 5 atoms in the primitive cell, and didn't keep that symmetry.", "The crystal holds O₂ or O₃ units that are hardly reduced. They gain from oxygen's fitted energy without having reacted, so it looks more stable than it is."]}, "run_times": {"this_calculation": ["Drawing of randomly displaced supercells: 2 s on 4 vCPUs (AMD EPYC).", "r²SCAN+U+rVV10 single point, 4 runs (spin-polarised): from 34 s (60 atoms, 2×2×2 k-mesh) to 61 s (100 atoms, 4 k-points) on 16 vCPUs, summing to 3.0 min.", "Together these used 49 vCPU-minutes."]}}